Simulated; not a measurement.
{"formula": "CaClF", "space_group": "P4/nmm", "property": "band gap", "method": {"name": "HSE06, without phonons or spin–orbit coupling, but for the values that name the coupling", "program": "dft"}, "notes": ["Coordinates of k are in the reciprocal axes of the conventional cell."], "values": {"band_gap_eV": 7.29, "gap_type": "direct", "valence_top_at": "Γ", "conduction_bottom_at": "Γ", "least_direct_gap_eV": 7.29, "band_gap_with_spin_orbit_eV": 7.27}, "structure": {"origin_choice": 2, "cell": {"a": 3.867, "c": 6.871}, "sites": [["Ca", "2c", 0.25, 0.25, 0.1932], ["Cl", "2c", 0.25, 0.25, 0.6465], ["F", "2a", 0.75, 0.25, 0]], "relaxed_in": "r²SCAN", "starting_structure": "a measured one from the Crystallography Open Database"}, "ground_state": {"method": "r²SCAN", "program": "dft", "energy_above_hull_meV_per_atom": 0, "band_gap_eV": 6.28, "magnetic_order": "none"}, "notes_on_the_results": {"notes": ["The valence bands are as high at a point near k = (0.12, 0.12, 0), to within 0.01 eV.", "The gap with spin–orbit coupling is HSE06's, less the 0.02 eV that the coupling takes from the gap in r²SCAN on this structure."], "on_the_method": {"known_error": "In our tests on 19 halides to which it gave over 6 eV, HSE06 was 2 eV narrower than the measured gap on average."}}, "run_times": {"this_property": ["HSE06 single point with band energies (6 atoms, 75 k-points, bands at 4 k-points): 8 s on 16 vCPUs (AMD EPYC).", "r²SCAN+SOC single point with band energies (6 atoms, 100 k-points, with a search for the band edges over many further k-points): 5 s on 16 vCPUs (AMD EPYC).", "Together these used 3.5 vCPU-minutes.", "Of these, the runs added for a study of the band edges with spin–orbit coupling (methods run: r²SCAN+SOC) used 80 vCPU-seconds.", "A calculation may also rest on runs that weren't added for it."]}}